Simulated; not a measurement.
{"step": "MoOCl4* + Si* → MoOCl3* + SiCl*", "face": "Mo(111)", "about": "Part of a network of reactions for the thermal atomic layer deposition of Mo on itself. The slab was cut from the crystal at rev-vdW-DF2's lattice (a = 3.149 Å), and is 9.7 Å thick, with its lowest 50% of atoms held. In rev-vdW-DF2 its surface energy is 8% above that of the lowest face that was tried, (110). In rev-vdW-DF2's tests of this slab with Cl, CO and an adatom, a finer k-mesh than the energies' moved an energy of adsorption by up to 0.03 eV (1.5%), a wider cell (where the site was the same) by 0.010 eV (0.6%), and more held layers by 0.06 eV (3.7%), where the percentages are of those energies' mean size.", "method": "Plane-wave PAW DFT in our DFT code. rev-vdW-DF2 made the structures and vibrations, from starts that learned potentials proposed, and r²SCAN+rVV10, optB88-vdW and RPBE are single points on those structures. optB88-vdW is close kin to rev-vdW-DF2, so their agreement shows little, and RPBE has no dispersion, so it binds large fragments too weakly. A star marks what is adsorbed. Each fragment is alone in its cell on a clean face, where a film that grows is crowded and rough. Energies are electronic, with no zero-point energy unless they say so. The slab is Mo84, with its lowest 42 atoms held, in a cell of 1.20 nm² by 27.5 Å, with a dipole correction. Its k-mesh is 2×2 shifted for structures and 3×3 shifted for energies, which are extrapolated from a Gaussian smearing of 0.2 eV. Each energy had a search for lower electronic states. rev-vdW-DF2's also tested for a magnet, and the other methods have spin only where it found one. Reactants and products are each at their lowest found, and apart, from runs that aren't among those timed here. For a metal complex that any cycle doses, a whole silane, H2, O2, O3 and N2O, that is only among the forms in which it lands from the gas.", "search": "The learned potential PET-MAD began 36 scans and 80 guesses with the bonds half made, and refined the lowest.", "known_errors": ["Against 9 binding energies of H, O and small molecules on Ru, Rh and Ir, derived from measurements, the mean absolute error was 0.33 eV (29% of the mean size) in rev-vdW-DF2, 0.49 (43%) in r²SCAN+rVV10, 0.33 (29%) in optB88-vdW and 0.29 (25%) in RPBE. In rev-vdW-DF2, all of them were too strong. RPBE's error is mostly that of NH₃ and two alkanes, which it binds too weakly or not at all. In rev-vdW-DF2, 7 differences between them of over 0.2 eV (0.61 on average) were 25% off, and 100% had the right sign. So rev-vdW-DF2 missed our pass mark (0.2 eV and 25%, with differences under 50% off and 85% right in sign). Trends between faces are barely tested. No measured case had a halogen, a precursor or a large ligand, or was on Mo or a compound.", "In all 26 whole reactions that were checked against tabulated enthalpies (of metal halides, carbonyls and RuO₄), all four methods put the way from the gaseous precursor to the film too far uphill, by a mean 1.6 to 1.9 eV a molecule (47% to 57% of the mean size). Their spread doesn't show this error, and how it's shared among the steps is unknown.", "A random 162 steps were searched again on PET-MAD alone, about three times as hard and from another seed. In rev-vdW-DF2 its top was over 0.1 eV lower (about 14% of a typical barrier) in 24, and that much higher in 11. Only 10 of the lower ones were converged saddles that lead to the products, and those were at most 0.5 eV lower.", "As a test of the program alone, VASP made r²SCAN+rVV10 single points on the same structures for 1099 steps of smaller fragments without spin. Its barriers differed from our DFT code's by a mean 0.004 eV (0.6% of their mean size), and by at most 0.03."], "outcome": "Its barrier is unknown, which doesn't show that the step is slow. The search with the potential found no path from these reactants to these products.", "notes": ["MoOCl4* has no energy, as it relaxed to MoOCl* + 3 Cl*.", "MoOCl3* has no energy, as it relaxed to MoOCl* + 2 Cl*."], "run_times": ["a search for a fragment's poses with the learned potential PET-MAD (90 atoms): 1,105 s on 16 vCPUs (AMD EPYC).", "a search for a step's saddles with the learned potential PET-MAD (91 atoms): 1,484 s on 16 vCPUs (AMD EPYC)."]}